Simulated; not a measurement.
{"formula": "PbTi2O6", "space_group": "C2/m", "property": "point defect", "of": {"defect": "interstitial Pb"}, "method": {"name": "HSE06 supercell at one k-point, with the atoms held where r²SCAN left them after a search in PBEsol, and corrected for its size", "program": "VASP 6.6.1, with our DFT code for the band gap and the permittivities, and pydefect 0.10.1 for the correction"}, "notes": ["Charges from +4 to 0 were calculated, in a supercell of 72 atoms whose images lie 9.8 Å apart. There, at one mean-value k-point, away from Γ, VASP relaxed eight defect structures with PBEsol, and then, with r²SCAN, the best at each charge that the defect held. A relaxation stops, often at its first step in the second functional, once it is predicted to gain under 4 meV more in the first or 8 meV in the second, and that gain is counted. One that runs out of steps may have up to 50 meV left. The size correction (after Kumagai and Oba) uses a static permittivity of 19 to 50 by axis.", "Only its likeliest places were calculated, so a lower one may have been missed. Only the nearest neighbours are listed, so longer bonds may be left out.", "A shallow level's depth isn't the hybrid's own, since the model takes its mass and permittivity from the study in r²SCAN.", "The remaining notes are on the crystal's structure and ground state.", "The gap in r²SCAN is typically 20 to 30% too narrow, by our tests."], "caution": "Some of these results are doubtful; see the notes after them.", "values": {"host_band_gap_eV": 2.22, "stable_charges": [4, 3, 2, 1, 0], "further_charges_may_be_stable": true, "transition_levels": [{"charges": "+4/+3", "above_valence_band_eV": 2.07, "below_conduction_band_eV": 0.15, "kind": "shallow donor"}, {"charges": "+3/+2", "above_valence_band_eV": 2.14, "below_conduction_band_eV": 0.09, "kind": "shallow donor"}, {"charges": "+2/+1", "above_valence_band_eV": 2.19, "below_conduction_band_eV": 0.04, "kind": "shallow donor"}, {"charges": "+1/0", "above_valence_band_eV": 2.22, "below_conduction_band_eV": 0.0, "kind": "shallow donor"}]}, "structure": {"cell": {"a": 9.827, "b": 3.657, "c": 6.711, "beta": 115.84}, "sites": [["Pb", "2a", 0, 0, 0], ["Ti", "4i", 0.177, 0, 0.6155], ["O", "4i", 0.0156, 0, 0.6932], ["O", "4i", 0.2899, 0, 0.4145], ["O", "4i", 0.3484, 0, 0.8946]], "relaxed_in": "r²SCAN", "starting_structure": "a calculated one, made by putting other elements into a structure from the Materials Project or the Crystallography Open Database and relaxing it with the learned potential PET-OMat"}, "ground_state": {"method": "r²SCAN", "program": "our DFT code", "energy_above_hull_meV_per_atom": 17, "magnetic_order": "none"}, "notes_on_the_results": {"notes": ["VASP then ran HSE06 on two of the defect's structures and on the perfect cell, with the atoms held. Those are the states that were stable in r²SCAN or might become so, and the hybrid hasn't tested any other charge. The valence-band top is the perfect cell's highest level, moved by r²SCAN's step from its k-point to the true top, and the gap of 2.2 eV is HSE06's by our DFT code. These values leave out spin–orbit coupling, which widens the ground state's gap by 0.02 eV.", "As the Fermi level rises through the gap, the defect's charge goes from +4 to +3, then +2, then +1, then 0. (+4/+3) is shallow: no deeper state of its electron was found, and a hydrogen-like model with a calculated band mass of 0.67 free-electron masses binds it by roughly 0.15 eV. (+3/+2) is shallow: no deeper state of its electron was found, and a hydrogen-like model with a calculated band mass of 0.67 free-electron masses binds it by roughly 0.086 eV. (+2/+1) is shallow: no deeper state of its electron was found, and a hydrogen-like model with a calculated band mass of 0.67 free-electron masses binds it by roughly 0.038 eV. (+1/0) is shallow: no deeper state of its electron was found, and a hydrogen-like model with a calculated band mass of 0.67 free-electron masses binds it by under 0.01 eV. No negative state was found to be stable in the gap.", "Counting from the valence-band top, the study from r²SCAN's energies, in the same gap, has (+4/+3) shallow, about 0.15 eV from the conduction-band bottom by a hydrogen-like model; (+3/+2) shallow, about 0.086 eV from the conduction-band bottom by a hydrogen-like model; (+2/+1) shallow, about 0.038 eV from the conduction-band bottom by a hydrogen-like model; (+1/0) shallow, under 0.01 eV from the conduction-band bottom by a hydrogen-like model.", "At a charge of +4, it has 7 O at 2.03 to 2.40 Å.", "In HSE06 some of the charge is in a band at a charge of +3, so that state is left out.", "No run was made at a negative charge, since the search stops where PBEsol shows no level of the defect's own for more electrons, so such a state isn't ruled out.", "These further numbers aren't settled. A state at a charge of +3 isn't counted, since some of the charge is in a band. If it is counted, then by HSE06's own states, at +4 and +3, (+4/+3) lies 0.05 eV inside the conduction band. The energy of so spread an electron depends on the cell. At its one k-point, the perfect crystal's lowest empty level lies 0.29 eV above the conduction-band bottom, and the electron gains up to 0.15 eV by exchange with itself."], "on_the_method": {"known_error": "This sort of defect wasn't checked systematically, but donors' levels deeper than 0.1 eV were 0.3 eV from measured ones on average, and anion vacancies' 0.5 eV."}}, "run_times": {"this_property": ["Our DFT code, r²SCAN single point (9 atoms, 100 k-points): 9 s on 4 vCPUs (Intel Xeon Platinum 8488C).", "Our DFT code, HSE06 single point with band energies (9 atoms, 144 k-points, bands at 1 k-point): 53 s on 16 vCPUs (AMD EPYC).", "Our DFT code, r²SCAN single point with band energies (9 atoms, 225 k-points, bands at 4 k-points): 12 s on 4 vCPUs (AMD EPYC).", "Our DFT code, r²SCAN DFPT Γ-point phonons, permittivity and Born charges with their ground state (9 atoms, 144 k-points, further k-points of its own for the field's response): 31 s on 16 vCPUs (AMD EPYC).", "pydefect, finite-size charge corrections, 9 runs: 2 to 3 s each on 4 vCPUs (Intel Xeon), summing to 20 s.", "Its runs, timed or not, include those on the perfect crystal, and the semilocal search for the defect's structures."]}}